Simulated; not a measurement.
{"series": "dissociative adsorption, as the cover of the other sites changes (reaction: SiH₄(g) → SiH₃* + H*; crystal: Si; face: (001)-2×1; at the two atoms of one dimer (bare Ge and bare Ge))", "what_changes": "the cover of the other sites", "about": "These values are gathered from the members' own records, and the series may have further members that aren't given here. A pair of members is compared in the methods that have both. The methods disagree on it if two put it in opposite orders, each by more than any stated margin, and it's otherwise too close to tell if one is within that margin. Signs are counted likewise. A percentage is null where the mean size is within the margin. Agreement between methods doesn't show that they're right.", "quantities": [{"quantity": "the barrier from the lowest earlier minimum on the surface to the saddle, in eV", "methods_and_checks": [{"for": ["H"], "about": "Plane-wave PAW DFT on slabs in the DFT code, with no zero-point terms. A learned potential proposed the structures, r²SCAN+rVV10 converged them, and any other method is a single point on those. This sort of step missed our check against measurements. Against 3 measured activation energies of hydrides' and HCl's sticking on Si(001) and Ge(001), with zero-point terms added and the lowest of our mechanisms for each, r²SCAN+rVV10 was off by 0.33 eV on average (98% of their mean size), and too low in each. On the same structures the error was 0.26 eV (77%) in HSE06-D3(BJ), 0.21 eV (62%) in rev-vdW-DF2, 0.19 eV (57%) in RPBE. An apparent activation energy of sticking is only a rough measure of the saddle's energy from the gas. RPBE has no dispersion term, so can put a state that dispersion binds, as it does a large adsorbed molecule, far too high. The methods' agreement is therefore also counted without it. A value “on a cluster” is a hybrid's on the slab, corrected to the named method on a cluster that is cut from it, and so isn't independent of that hybrid's."}, {"for": ["none"], "about": "Plane-wave PAW DFT on slabs in the DFT code, with no zero-point terms. A learned potential proposed the structures, r²SCAN+rVV10 converged them, and any other method is a single point on those. This sort of step missed our check against measurements. Against 3 measured activation energies of hydrides' and HCl's sticking on Si(001) and Ge(001), with zero-point terms added and the lowest of our mechanisms for each, r²SCAN+rVV10 was off by 0.33 eV on average (98% of their mean size), and too low in each. On the same structures the error was 0.26 eV (77%) in HSE06-D3(BJ), 0.21 eV (62%) in rev-vdW-DF2, 0.19 eV (57%) in RPBE. An apparent activation energy of sticking is only a rough measure of the saddle's energy from the gas. RPBE has no dispersion term, so can put a state that dispersion binds, as it does a large adsorbed molecule, far too high. The methods' agreement is therefore also counted without it."}], "members": [{"member": "H", "r²SCAN+rVV10": 0.48, "CCSD(T) on a cluster": 0.63, "HSE06-D3(BJ)": 0.54, "rev-vdW-DF2": 0.61, "RPBE": 0.62, "ωB97M-V": 0.69}, {"member": "none", "r²SCAN+rVV10": 0.55, "HSE06-D3(BJ)": 0.67, "rev-vdW-DF2": 0.67, "RPBE": 0.51}], "agreement": {"margin": 0.03, "all methods but CCSD(T) on a cluster and RPBE": {"on_each_member's_sign": {"agree": 2, "disagree": 0}, "on_each_pair's_order": {"agree": 1, "disagree": 0}}, "all methods": {"on_each_member's_sign": {"agree": 2, "disagree": 0}, "on_each_pair's_order": {"agree": 0, "disagree": 1}}, "HSE06-D3(BJ) against r²SCAN+rVV10": {"on_each_member's_sign": {"agree": 2, "disagree": 0}, "on_each_pair's_order": {"agree": 1, "disagree": 0}, "mean_difference": 0.09, "mean_absolute_difference_as_percent_of_the_mean_size": 17.5, "mean_absolute_difference_in_changes_between_members_as_percent_of_their_mean_size": 85.7}, "rev-vdW-DF2 against r²SCAN+rVV10": {"on_each_member's_sign": {"agree": 2, "disagree": 0}, "on_each_pair's_order": {"agree": 1, "disagree": 0}, "mean_difference": 0.125, "mean_absolute_difference_as_percent_of_the_mean_size": 24.3, "mean_absolute_difference_in_changes_between_members_as_percent_of_their_mean_size": 14.3}, "RPBE against r²SCAN+rVV10": {"on_each_member's_sign": {"agree": 2, "disagree": 0}, "on_each_pair's_order": {"agree": 0, "disagree": 1}, "mean_difference": 0.05, "mean_absolute_difference_as_percent_of_the_mean_size": 17.5, "mean_absolute_difference_in_changes_between_members_as_percent_of_their_mean_size": 257.1}}}, {"quantity": "the largest rise on the whole way from the reactants to the products, any desorption included, in eV", "methods_and_checks": [{"for": ["H"], "about": "Plane-wave PAW DFT on slabs in the DFT code, with no zero-point terms. A learned potential proposed the structures, r²SCAN+rVV10 converged them, and any other method is a single point on those. This sort of step missed our check against measurements. Against 3 measured activation energies of hydrides' and HCl's sticking on Si(001) and Ge(001), with zero-point terms added and the lowest of our mechanisms for each, r²SCAN+rVV10 was off by 0.33 eV on average (98% of their mean size), and too low in each. On the same structures the error was 0.26 eV (77%) in HSE06-D3(BJ), 0.21 eV (62%) in rev-vdW-DF2, 0.19 eV (57%) in RPBE. An apparent activation energy of sticking is only a rough measure of the saddle's energy from the gas. RPBE has no dispersion term, so can put a state that dispersion binds, as it does a large adsorbed molecule, far too high. The methods' agreement is therefore also counted without it. A value “on a cluster” is a hybrid's on the slab, corrected to the named method on a cluster that is cut from it, and so isn't independent of that hybrid's."}, {"for": ["none"], "about": "Plane-wave PAW DFT on slabs in the DFT code, with no zero-point terms. A learned potential proposed the structures, r²SCAN+rVV10 converged them, and any other method is a single point on those. This sort of step missed our check against measurements. Against 3 measured activation energies of hydrides' and HCl's sticking on Si(001) and Ge(001), with zero-point terms added and the lowest of our mechanisms for each, r²SCAN+rVV10 was off by 0.33 eV on average (98% of their mean size), and too low in each. On the same structures the error was 0.26 eV (77%) in HSE06-D3(BJ), 0.21 eV (62%) in rev-vdW-DF2, 0.19 eV (57%) in RPBE. An apparent activation energy of sticking is only a rough measure of the saddle's energy from the gas. RPBE has no dispersion term, so can put a state that dispersion binds, as it does a large adsorbed molecule, far too high. The methods' agreement is therefore also counted without it."}], "members": [{"member": "H", "r²SCAN+rVV10": 0.48, "CCSD(T) on a cluster": 0.63, "HSE06-D3(BJ)": 0.54, "rev-vdW-DF2": 0.61, "RPBE": 0.69, "ωB97M-V": 0.69}, {"member": "none", "r²SCAN+rVV10": 0.55, "HSE06-D3(BJ)": 0.67, "rev-vdW-DF2": 0.67, "RPBE": 0.69}], "agreement": {"margin": 0.03, "all methods but CCSD(T) on a cluster and RPBE": {"on_each_member's_sign": {"agree": 2, "disagree": 0}, "on_each_pair's_order": {"agree": 1, "disagree": 0}}, "all methods": {"on_each_member's_sign": {"agree": 2, "disagree": 0}, "on_each_pair's_order": {"agree": 0, "disagree": 0, "too_close_to_tell": 1}}, "HSE06-D3(BJ) against r²SCAN+rVV10": {"on_each_member's_sign": {"agree": 2, "disagree": 0}, "on_each_pair's_order": {"agree": 1, "disagree": 0}, "mean_difference": 0.09, "mean_absolute_difference_as_percent_of_the_mean_size": 17.5, "mean_absolute_difference_in_changes_between_members_as_percent_of_their_mean_size": 85.7}, "rev-vdW-DF2 against r²SCAN+rVV10": {"on_each_member's_sign": {"agree": 2, "disagree": 0}, "on_each_pair's_order": {"agree": 1, "disagree": 0}, "mean_difference": 0.125, "mean_absolute_difference_as_percent_of_the_mean_size": 24.3, "mean_absolute_difference_in_changes_between_members_as_percent_of_their_mean_size": 14.3}, "RPBE against r²SCAN+rVV10": {"on_each_member's_sign": {"agree": 2, "disagree": 0}, "on_each_pair's_order": {"agree": 0, "disagree": 0, "too_close_to_tell": 1}, "mean_difference": 0.175, "mean_absolute_difference_as_percent_of_the_mean_size": 34.0, "mean_absolute_difference_in_changes_between_members_as_percent_of_their_mean_size": 100.0}}}, {"quantity": "the saddle's energy from the gas, in eV", "methods_and_checks": [{"for": ["H"], "about": "Plane-wave PAW DFT on slabs in the DFT code, with no zero-point terms. A learned potential proposed the structures, r²SCAN+rVV10 converged them, and any other method is a single point on those. This sort of step missed our check against measurements. Against 3 measured activation energies of hydrides' and HCl's sticking on Si(001) and Ge(001), with zero-point terms added and the lowest of our mechanisms for each, r²SCAN+rVV10 was off by 0.33 eV on average (98% of their mean size), and too low in each. On the same structures the error was 0.26 eV (77%) in HSE06-D3(BJ), 0.21 eV (62%) in rev-vdW-DF2, 0.19 eV (57%) in RPBE. An apparent activation energy of sticking is only a rough measure of the saddle's energy from the gas. RPBE has no dispersion term, so can put a state that dispersion binds, as it does a large adsorbed molecule, far too high. The methods' agreement is therefore also counted without it. A value “on a cluster” is a hybrid's on the slab, corrected to the named method on a cluster that is cut from it, and so isn't independent of that hybrid's."}, {"for": ["none"], "about": "Plane-wave PAW DFT on slabs in the DFT code, with no zero-point terms. A learned potential proposed the structures, r²SCAN+rVV10 converged them, and any other method is a single point on those. This sort of step missed our check against measurements. Against 3 measured activation energies of hydrides' and HCl's sticking on Si(001) and Ge(001), with zero-point terms added and the lowest of our mechanisms for each, r²SCAN+rVV10 was off by 0.33 eV on average (98% of their mean size), and too low in each. On the same structures the error was 0.26 eV (77%) in HSE06-D3(BJ), 0.21 eV (62%) in rev-vdW-DF2, 0.19 eV (57%) in RPBE. An apparent activation energy of sticking is only a rough measure of the saddle's energy from the gas. RPBE has no dispersion term, so can put a state that dispersion binds, as it does a large adsorbed molecule, far too high. The methods' agreement is therefore also counted without it."}], "members": [{"member": "H", "r²SCAN+rVV10": 0.18, "CCSD(T) on a cluster": 0.33, "HSE06-D3(BJ)": 0.14, "rev-vdW-DF2": 0.33, "RPBE": 0.69, "ωB97M-V": 0.31}, {"member": "none", "r²SCAN+rVV10": 0.14, "HSE06-D3(BJ)": 0.14, "rev-vdW-DF2": 0.31, "RPBE": 0.69}], "agreement": {"margin": 0.03, "all methods but CCSD(T) on a cluster and RPBE": {"on_each_member's_sign": {"agree": 2, "disagree": 0}, "on_each_pair's_order": {"agree": 0, "disagree": 0, "too_close_to_tell": 1}}, "all methods": {"on_each_member's_sign": {"agree": 2, "disagree": 0}, "on_each_pair's_order": {"agree": 0, "disagree": 0, "too_close_to_tell": 1}}, "HSE06-D3(BJ) against r²SCAN+rVV10": {"on_each_member's_sign": {"agree": 2, "disagree": 0}, "on_each_pair's_order": {"agree": 0, "disagree": 0, "too_close_to_tell": 1}, "mean_difference": -0.02, "mean_absolute_difference_as_percent_of_the_mean_size": 12.5, "mean_absolute_difference_in_changes_between_members_as_percent_of_their_mean_size": 100.0}, "rev-vdW-DF2 against r²SCAN+rVV10": {"on_each_member's_sign": {"agree": 2, "disagree": 0}, "on_each_pair's_order": {"agree": 0, "disagree": 0, "too_close_to_tell": 1}, "mean_difference": 0.16, "mean_absolute_difference_as_percent_of_the_mean_size": 100.0, "mean_absolute_difference_in_changes_between_members_as_percent_of_their_mean_size": 50.0}, "RPBE against r²SCAN+rVV10": {"on_each_member's_sign": {"agree": 2, "disagree": 0}, "on_each_pair's_order": {"agree": 0, "disagree": 0, "too_close_to_tell": 1}, "mean_difference": 0.53, "mean_absolute_difference_as_percent_of_the_mean_size": 331.2, "mean_absolute_difference_in_changes_between_members_as_percent_of_their_mean_size": 100.0}}}, {"quantity": "the adsorption energy, in eV", "methods_and_checks": [{"for": ["H"], "about": "Plane-wave PAW DFT on slabs in the DFT code, with no zero-point terms. A learned potential proposed the structures, r²SCAN+rVV10 converged them, and any other method is a single point on those. This sort of step missed our check against measurements. Against 3 measured activation energies of hydrides' and HCl's sticking on Si(001) and Ge(001), with zero-point terms added and the lowest of our mechanisms for each, r²SCAN+rVV10 was off by 0.33 eV on average (98% of their mean size), and too low in each. On the same structures the error was 0.26 eV (77%) in HSE06-D3(BJ), 0.21 eV (62%) in rev-vdW-DF2, 0.19 eV (57%) in RPBE. An apparent activation energy of sticking is only a rough measure of the saddle's energy from the gas. RPBE has no dispersion term, so can put a state that dispersion binds, as it does a large adsorbed molecule, far too high. The methods' agreement is therefore also counted without it. A value “on a cluster” is a hybrid's on the slab, corrected to the named method on a cluster that is cut from it, and so isn't independent of that hybrid's."}, {"for": ["none"], "about": "Plane-wave PAW DFT on slabs in the DFT code, with no zero-point terms. A learned potential proposed the structures, r²SCAN+rVV10 converged them, and any other method is a single point on those. This sort of step missed our check against measurements. Against 3 measured activation energies of hydrides' and HCl's sticking on Si(001) and Ge(001), with zero-point terms added and the lowest of our mechanisms for each, r²SCAN+rVV10 was off by 0.33 eV on average (98% of their mean size), and too low in each. On the same structures the error was 0.26 eV (77%) in HSE06-D3(BJ), 0.21 eV (62%) in rev-vdW-DF2, 0.19 eV (57%) in RPBE. An apparent activation energy of sticking is only a rough measure of the saddle's energy from the gas. RPBE has no dispersion term, so can put a state that dispersion binds, as it does a large adsorbed molecule, far too high. The methods' agreement is therefore also counted without it."}], "members": [{"member": "H", "r²SCAN+rVV10": -0.31, "CCSD(T) on a cluster": -0.3, "HSE06-D3(BJ)": -0.4, "rev-vdW-DF2": -0.28, "RPBE": 0.07, "ωB97M-V": -0.37}, {"member": "none", "r²SCAN+rVV10": -0.41, "HSE06-D3(BJ)": -0.53, "rev-vdW-DF2": -0.36, "RPBE": 0.17}], "agreement": {"margin": 0.03, "all methods but CCSD(T) on a cluster and RPBE": {"on_each_member's_sign": {"agree": 2, "disagree": 0}, "on_each_pair's_order": {"agree": 1, "disagree": 0}}, "all methods": {"on_each_member's_sign": {"agree": 0, "disagree": 2}, "on_each_pair's_order": {"agree": 0, "disagree": 1}}, "HSE06-D3(BJ) against r²SCAN+rVV10": {"on_each_member's_sign": {"agree": 2, "disagree": 0}, "on_each_pair's_order": {"agree": 1, "disagree": 0}, "mean_difference": -0.105, "mean_absolute_difference_as_percent_of_the_mean_size": 29.2, "mean_absolute_difference_in_changes_between_members_as_percent_of_their_mean_size": 30.0}, "rev-vdW-DF2 against r²SCAN+rVV10": {"on_each_member's_sign": {"agree": 2, "disagree": 0}, "on_each_pair's_order": {"agree": 1, "disagree": 0}, "mean_difference": 0.04, "mean_absolute_difference_as_percent_of_the_mean_size": 11.1, "mean_absolute_difference_in_changes_between_members_as_percent_of_their_mean_size": 20.0}, "RPBE against r²SCAN+rVV10": {"on_each_member's_sign": {"agree": 0, "disagree": 2}, "on_each_pair's_order": {"agree": 0, "disagree": 1}, "mean_difference": 0.48, "mean_absolute_difference_as_percent_of_the_mean_size": 133.3, "mean_absolute_difference_in_changes_between_members_as_percent_of_their_mean_size": 200.0}}}, {"quantity": "the reaction energy, in eV", "methods_and_checks": [{"for": ["H"], "about": "Plane-wave PAW DFT on slabs in the DFT code, with no zero-point terms. A learned potential proposed the structures, r²SCAN+rVV10 converged them, and any other method is a single point on those. This sort of step missed our check against measurements. Against 3 measured activation energies of hydrides' and HCl's sticking on Si(001) and Ge(001), with zero-point terms added and the lowest of our mechanisms for each, r²SCAN+rVV10 was off by 0.33 eV on average (98% of their mean size), and too low in each. On the same structures the error was 0.26 eV (77%) in HSE06-D3(BJ), 0.21 eV (62%) in rev-vdW-DF2, 0.19 eV (57%) in RPBE. An apparent activation energy of sticking is only a rough measure of the saddle's energy from the gas. RPBE has no dispersion term, so can put a state that dispersion binds, as it does a large adsorbed molecule, far too high. The methods' agreement is therefore also counted without it. A value “on a cluster” is a hybrid's on the slab, corrected to the named method on a cluster that is cut from it, and so isn't independent of that hybrid's."}, {"for": ["none"], "about": "Plane-wave PAW DFT on slabs in the DFT code, with no zero-point terms. A learned potential proposed the structures, r²SCAN+rVV10 converged them, and any other method is a single point on those. This sort of step missed our check against measurements. Against 3 measured activation energies of hydrides' and HCl's sticking on Si(001) and Ge(001), with zero-point terms added and the lowest of our mechanisms for each, r²SCAN+rVV10 was off by 0.33 eV on average (98% of their mean size), and too low in each. On the same structures the error was 0.26 eV (77%) in HSE06-D3(BJ), 0.21 eV (62%) in rev-vdW-DF2, 0.19 eV (57%) in RPBE. An apparent activation energy of sticking is only a rough measure of the saddle's energy from the gas. RPBE has no dispersion term, so can put a state that dispersion binds, as it does a large adsorbed molecule, far too high. The methods' agreement is therefore also counted without it."}], "members": [{"member": "H", "r²SCAN+rVV10": -1.83, "CCSD(T) on a cluster": -1.9, "HSE06-D3(BJ)": -1.92, "rev-vdW-DF2": -1.51, "RPBE": -1.14, "ωB97M-V": -1.92}, {"member": "none", "r²SCAN+rVV10": -1.64, "HSE06-D3(BJ)": -1.71, "rev-vdW-DF2": -1.31, "RPBE": -0.94}], "agreement": {"margin": 0.03, "all methods but CCSD(T) on a cluster and RPBE": {"on_each_member's_sign": {"agree": 2, "disagree": 0}, "on_each_pair's_order": {"agree": 1, "disagree": 0}}, "all methods": {"on_each_member's_sign": {"agree": 2, "disagree": 0}, "on_each_pair's_order": {"agree": 1, "disagree": 0}}, "HSE06-D3(BJ) against r²SCAN+rVV10": {"on_each_member's_sign": {"agree": 2, "disagree": 0}, "on_each_pair's_order": {"agree": 1, "disagree": 0}, "mean_difference": -0.08, "mean_absolute_difference_as_percent_of_the_mean_size": 4.6, "mean_absolute_difference_in_changes_between_members_as_percent_of_their_mean_size": 10.5}, "rev-vdW-DF2 against r²SCAN+rVV10": {"on_each_member's_sign": {"agree": 2, "disagree": 0}, "on_each_pair's_order": {"agree": 1, "disagree": 0}, "mean_difference": 0.325, "mean_absolute_difference_as_percent_of_the_mean_size": 18.7, "mean_absolute_difference_in_changes_between_members_as_percent_of_their_mean_size": 5.3}, "RPBE against r²SCAN+rVV10": {"on_each_member's_sign": {"agree": 2, "disagree": 0}, "on_each_pair's_order": {"agree": 1, "disagree": 0}, "mean_difference": 0.695, "mean_absolute_difference_as_percent_of_the_mean_size": 40.1, "mean_absolute_difference_in_changes_between_members_as_percent_of_their_mean_size": 5.3}}}]}